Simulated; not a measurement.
{"formula": "SrMnRhGe2", "space_group": "I-4m2", "property": "surface energy and work function", "of": {"face": "(1 0 1)", "terminations": ["Mn, with Ge at 0.48 Å, Ge at 1.49 Å, Rh at 1.97 Å, Sr at 2.93 Å, Mn at 3.92 Å, Ge at 4.41 Å, Ge at 5.37 Å, Rh at 5.87 Å and Sr at 6.86 Å beneath it as cut", "Sr, with Rh at 1.00 Å and Ge at 1.49 Å beneath it as cut"]}, "method": {"name": "r²SCAN on a slab", "program": "dft", "known_error": "In our r²SCAN tests on four faces of Fe and Ni, work functions were 0.25 to 1.0 eV too low, and Fe's mean surface energy matched measurement; other magnets' are untested."}, "notes": ["The slab was started in the crystal's magnetic order, and no other was tried at the face.", "The surface stress is rough: in our test on one face of a metal, it went from 0.8 to 1.9 N/m with the mesh and the thickness.", "The moments are sizes, for each element's outermost atoms, however deep those lie. Each is within a sphere whose radius is about 0.4 of its atom's shortest bond, so a change in that bond at the face changes the value by that alone.", "The cut breaks 16.2 Sr–Ge (3.26 Å), 12.2 Sr–Mn (3.45 to 3.46 Å), 8.1 Mn–Rh (2.95 Å), 4.1 Mn–Ge (2.51 Å), 4.1 Rh–Ge (2.49 Å) and 4.1 Sr–Rh (3.46 Å) bonds per nm², for the two new faces together.", "The slab's two sides differ, so its energy and stress are their means, and any pair of numbers is in the order of the terminations.", "The slab is bare and stoichiometric. A learned potential (PET-OMat) chose its cut and starting positions, from which r²SCAN relaxed it, with its middle held. A reconstruction may have been missed, and no other thickness was tried.", "The remaining notes are on the crystal's structure and ground state.", "r²SCAN can give a metal moments that are too large, or that the real one lacks, and can choose the wrong order."], "caution": "The crystal's structure or ground state is in some doubt; see the notes after the results.", "values": {"mean_surface_energy_J_per_m2": 1.2, "work_function_eV": [4.19, 2.17], "mean_tensile_surface_stress_averaged_over_directions_N_per_m": 0.6, "outer_atoms_move_out_from_slab_middle_A": [{"Mn": -0.3}, {"Sr": -0.11}], "moment_within_spheres_of_topmost_atoms_μB": [{"Mn": 3.76}, {"Mn": 3.57}], "their_moment_within_spheres_in_the_crystal_μB": [{"Mn": 3.49}, {"Mn": 3.5}]}, "structure": {"cell": {"a": 4.173, "c": 11.057}, "sites": [["Sr", "2a", 0, 0, 0], ["Mn", "2c", 0, 0.5, 0.25], ["Rh", "2d", 0, 0.5, 0.75], ["Ge", "4e", 0, 0, 0.374]], "relaxed_in": "r²SCAN", "starting_structure": "a calculated one from the Alexandria database", "slab": {"atoms": 20, "thickness_A": 15.6, "surface_cell": {"a": 4.17, "b": 6.27, "gamma": 109.4}}}, "ground_state": {"method": "r²SCAN", "program": "dft", "energy_above_hull_meV_per_atom": 53, "magnetic_order": "antiferromagnetic"}, "notes_on_the_results": {"notes": ["Another cut of this face gives 1.17 J/m², as the mean of its two sides.", "The remaining notes are on the crystal's structure and ground state.", "In its magnetic order, a distortion shifts atoms by up to 0.03 Å, which is averaged out in the structure that is given."]}, "run_times": {"this_property": ["The learned potential PET-OMat, first guess at the structure, which DFT may not use (20 atoms): 8 s on 4 vCPUs (Intel Xeon).", "The learned potential PET-OMat, screening and relaxations of candidate slabs, 4 runs: from 41 s (at most 100 atoms, 1 face) to 1.8 min (at most 96 atoms, 8 faces) on 16 vCPUs, summing to 4.7 min.", "r²SCAN relaxation in a fixed cell, 6 runs (spin-polarised, cell with vacuum, 5 steps): from 59 s (20 atoms, 81 k-points) to 2.7 min (40 atoms, 27 k-points) on 16 vCPUs, summing to 9.3 min.", "r²SCAN single point, 9 runs (spin-polarised): from 66 s (20 atoms, 169 k-points, cell with vacuum) to 4.7 min (40 atoms, 52 k-points, cell with vacuum) on 16 vCPUs, summing to 25 min.", "Together these used 10 vCPU-hours.", "These runs were for 6 cuts of its faces together."]}}